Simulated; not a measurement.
{"formula": "Ta2Mo3", "space_group": "P4/mmm", "property": "Bader charges", "method": {"name": "r²SCAN, with Bader's analysis of the density", "program": "our DFT code", "known_error": "In our tests on over 100 crystals, our DFT code's and VASP's mean charges of an element differed by 0.01 e in the median, and by about 0.3 e at most, in perchlorates, where our DFT code's match a calculation with all the electrons."}, "notes": ["Sites are numbered by element in the order of the structure's list, and are given only where an element's atoms differ by 0.05 e or more.", "A Bader charge is not an oxidation state: in a salt it's usually smaller, and in an alloy it also counts how the atoms share the space.", "Our own script averages the atoms' charges, and gives any maximum of the density on a bond between two like atoms of a non-metal or metalloid to those atoms.", "Electrons between the atoms, as in an electride, count as an atom's unless the density has a maximum there.", "The values leave out spin–orbit coupling."], "caution": "The crystal's structure or ground state is in some doubt; see the notes after the results.", "structure": {"cell": {"a": 3.202, "c": 16.038}, "sites": [["Ta", "2g", 0, 0, 0.1986], ["Ta", "2g", 0, 0, 0.3993], ["Mo", "1a", 0, 0, 0], ["Mo", "1d", 0.5, 0.5, 0.5], ["Mo", "2h", 0.5, 0.5, 0.0963], ["Mo", "2h", 0.5, 0.5, 0.2981]], "relaxed_in": "r²SCAN", "starting_structure": "a calculated one from the Alexandria database"}, "values": {"mean_charges_e": {"Ta": 0.57, "Mo": -0.38}, "charges_of_unlike_sites_e": {"Mo1": -0.01, "Mo2": -0.57, "Mo3": -0.29, "Mo4": -0.57}, "mean_basin_volumes_Å3": {"Ta": 15.4, "Mo": 17.1}}, "ground_state": {"method": "r²SCAN", "program": "our DFT code", "energy_above_hull_meV_per_atom": 21, "magnetic_order": "none"}, "notes_on_the_results": {"notes": ["The remaining notes are on the crystal's structure and ground state.", "The crystal lies 21 meV per atom above another structure of this formula, one from Alexandria in space group I4/mmm."]}, "run_times": {"this_property": ["Our DFT code, r²SCAN single point with Bader charges (10 atoms, 512 k-points): 40 s on 4 vCPUs (AMD EPYC)."]}}